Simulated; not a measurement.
{"formula": "Sr2AgMoO6", "space_group": "P2_1/c", "property": "band gap", "method": {"name": "HSE06, without phonons or spin–orbit coupling", "program": "dft", "known_error": "We have no test on such magnets, and in our tests on 44 magnetic insulators of 3d metals HSE06 missed the measured gap by 0.7 eV on average."}, "notes": ["Whether the gap is direct is judged in the zone of the magnetic cell, which is twice as large as the crystal's primitive cell and folds its bands.", "The remaining notes are on the crystal's structure and ground state.", "r²SCAN can choose the wrong magnetic order, or give one to a crystal that really has none."], "values": {"band_gap_eV": 1.36, "gap_type": "indirect", "least_direct_gap_eV": 1.46, "sizes_of_the_largest_moments_within_atomic_spheres_μB": {"Ag": 0.47, "O": 0.11}}, "structure": {"cell": {"a": 5.785, "b": 5.99, "c": 9.704, "beta": 126.38}, "sites": [["Ag", "2a", 0, 0, 0], ["Sr", "4e", 0.2399, 0.0531, 0.749], ["Mo", "2d", 0.5, 0, 0.5], ["O", "4e", 0.1905, 0.1763, 0.4604], ["O", "4e", 0.2792, 0.7359, 0.4515], ["O", "4e", 0.3463, 0.0309, 0.2606]], "relaxed_in": "r²SCAN", "starting_structure": "a calculated one from the Alexandria database"}, "ground_state": {"method": "r²SCAN", "program": "dft", "energy_above_hull_meV_per_atom": 90, "band_gap_eV": 0.22, "magnetic_order": "antiferromagnetic"}, "run_times": {"this_property": ["HSE06 single point with band energies, 2 runs (40 atoms, 18 k-points, spin-polarised): 72 s (bands at 5 k-points) and 88 s (bands at 11 k-points) on 32 vCPUs (AMD EPYC)."]}}